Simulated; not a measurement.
{"formula": "BaAg2SnSe4", "space_group": "I222", "property": "point defect", "of": {"defect": "K on Ba's site"}, "method": {"name": "HSE06 supercell at one k-point, with the atoms held where r²SCAN+rVV10 left them after a search in PBEsol, and corrected for its size", "program": "VASP 6.6.1, with our DFT code for the band gap and the permittivities, and pydefect 0.10.1 for the correction"}, "notes": ["Charges from +1 to −1 were calculated, in a supercell of 48 atoms whose images lie 11.2 Å apart. There, at one mean-value k-point, away from Γ, VASP relaxed eight defect structures with PBEsol, and then, with r²SCAN+rVV10, the best at each charge that the defect held. A relaxation stops, often at its first step in the second functional, once it is predicted to gain under 4 meV more in the first or 8 meV in the second, and that gain is counted. One that runs out of steps may have up to 50 meV left. The size correction (after Kumagai and Oba) uses a static permittivity of 10.6 to 14.5 by axis.", "Only the nearest neighbours are listed, so longer bonds may be left out.", "A shallow level's depth isn't the hybrid's own, since the model takes its mass and permittivity from the study in r²SCAN.", "The remaining notes are on the crystal's structure and ground state.", "r²SCAN+rVV10 puts Cu's and Ag's filled d levels too high, so such a compound's gap is typically 0.6 to 1.1 eV too narrow, and can close."], "caution": "Some of these results are doubtful; see the notes after them.", "structure": {"cell": {"a": 7.14, "b": 7.463, "c": 8.339}, "sites": [["Ag", "4i", 0, 0, 0.3208], ["Ba", "2b", 0.5, 0, 0], ["Sn", "2d", 0, 0.5, 0], ["Se", "8k", 0.205, 0.3019, 0.1738]], "relaxed_in": "r²SCAN+rVV10", "starting_structure": "a measured one from the Crystallography Open Database"}, "values": {"host_band_gap_eV": 0.87, "stable_charges": [0, -1], "transition_levels": [{"charges": "0/-1", "above_valence_band_eV": 0.03, "below_conduction_band_eV": 0.83, "kind": "shallow acceptor"}]}, "ground_state": {"method": "r²SCAN+rVV10", "program": "our DFT code", "energy_above_hull_meV_per_atom": 0, "magnetic_order": "none"}, "notes_on_the_results": {"notes": ["VASP then ran HSE06 on two of the defect's structures and on the perfect cell, with the atoms held. Those are the states that were stable in r²SCAN or might become so, and the hybrid hasn't tested any other charge. The valence-band top is the perfect cell's highest level, moved by r²SCAN's step from its k-point to the true top, and the gap of 0.9 eV is HSE06's by our DFT code. These values leave out spin–orbit coupling, which hardly changes the ground state's gap.", "As the Fermi level rises through the gap, the defect's charge goes from 0 to −1. (0/−1) is shallow: no deeper state of its hole was found, and a hydrogen-like model with a calculated band mass of 0.36 free-electron masses binds it by roughly 0.032 eV. No positive state was found to be stable in the gap.", "Counting from the valence-band top, the study from r²SCAN+rVV10's energies, in the same gap, has (0/−1) shallow, about 0.032 eV from the valence-band top by a hydrogen-like model.", "At a charge of −1, it has 8 Se at 3.40 to 3.50 Å and 4 Ag at 3.91 to 4.05 Å, where Ba had 8 Se at 3.42 Å and 4 Ag at 4.02 Å.", "In HSE06 some of the charge is in a band at a charge of 0, so that state is left out.", "These further numbers aren't settled. A state at a charge of 0 isn't counted, since some of the charge is in a band. If it is counted, then by HSE06's own states, at 0 and −1, (0/−1) lies 0.14 eV inside the valence band. The energy of so spread a hole depends on the cell. At its one k-point, the perfect crystal's highest filled level lies 0.35 eV below the valence-band top, and the hole gains up to 0.10 eV by exchange with itself."], "on_the_method": {"known_error": "Only two deep acceptors' levels were checked, which were 0.06 and 0.13 eV deeper than measured."}}, "run_times": {"this_property": ["Our DFT code, r²SCAN single point, 2 runs (8 atoms): 7 s (45 k-points) and 13 s (192 k-points) on 4 vCPUs (AMD EPYC).", "Our DFT code, r²SCAN single point with band energies, 2 runs (8 atoms, 108 k-points): 13 s (bands at 8 k-points) and 33 s (bands at 95 k-points) on 4 vCPUs (AMD EPYC).", "Our DFT code, HSE06 single point with band energies (8 atoms, 4×4×4 k-mesh, bands at 2 k-points): 62 s on 16 vCPUs (AMD EPYC).", "Our DFT code, HSE06 single point (8 atoms, 4×4×4 k-mesh): 48 s on 16 vCPUs (AMD EPYC).", "Our DFT code, r²SCAN single point with band energies (8 atoms, 96 k-points, bands at 4 k-points): 14 s on 4 vCPUs (AMD EPYC).", "Our DFT code, r²SCAN DFPT Γ-point phonons, permittivity and Born charges with their ground state (8 atoms, 192 k-points, 8×8×8 k-mesh for the density and further k-points of its own for the field's response): 1.9 min on 16 vCPUs (AMD EPYC).", "pydefect, finite-size charge corrections, 8 runs: 2 to 3 s each on 4 vCPUs (AMD EPYC), summing to 18 s.", "Its runs, timed or not, include those on the perfect crystal, and the semilocal search for the defect's structures."]}}